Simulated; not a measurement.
{"formula": "C2H9NO6P2", "space_group": "P-1", "property": "Seebeck coefficient against doping and temperature", "of": {"carriers": "electrons"}, "method": {"name": "Boltzmann equation at a constant relaxation time, on r²SCAN's bands with spin–orbit coupling and without rVV10", "program": "The DFT code and BoltzTraP2 26.3.1", "known_error": "In our only tests with gaps over 1 eV in r²SCAN, on three oxides and TiCoSb, whose gaps reach 2.2 eV, it fell short of all 14 measured coefficients, typically by a third. Our checks add no k-points between the lines that a note describes, so a value can occasionally be off by several times what they show, above all where many bands cross near an edge, as in a supercell."}, "notes": ["Each mass is that of one parabolic band with as many electrons and the same conductivity or Seebeck coefficient.", "The values without an axis are for grains of all orientations side by side. In so low a symmetry the axes are the conductivity's principal ones, which are found anew at each doping and temperature.", "While one sign of carrier conducts, the coefficient depends on how the relaxation time changes with energy, and not on its length. The second set of values has scattering in proportion to the density of states, which in doped crystals missed measurements by more, nearly always falling short, and sometimes had the wrong sign.", "The highest power factor is sought among the dopings of 10¹⁷ to 10²¹ per cm³ that give the coefficient the carriers' own sign, and leave the Fermi level within 0.5 eV of the gap.", "Doping only moves the Fermi level in the static crystal's bands, which is crude at 10²¹ per cm³. Phonon drag and polarons are left out, and whether the crystal can be so doped or so heated isn't calculated.", "The remaining notes are on the crystal's structure and ground state.", "The gap in r²SCAN+rVV10 is typically 20 to 30% too narrow, by our tests."], "values": {"net_doping_per_cm3": [1e+18, 1e+19, 1e+20, 1e+21], "seebeck_coefficient_microvolt_per_K": {"300 K": [-460, -265, -100, -22], "600 K": [-549, -352, -167, -44], "900 K": [-600, -402, -211, -66]}, "seebeck_coefficient_with_scattering_by_density_of_states_microvolt_per_K": {"300 K": [-414, -222, -69, -6], "600 K": [-502, -305, -125, -12], "900 K": [-551, -353, -164, -20]}, "seebeck_coefficient_by_axis_microvolt_per_K": {"best conducting": {"300 K": [-460, -266, -101, -24], "600 K": [-550, -353, -168, -50], "900 K": [-602, -405, -214, -75]}, "second": {"300 K": [-460, -265, -100, -21], "600 K": [-550, -353, -168, -41], "900 K": [-602, -404, -213, -59]}, "third": {"300 K": [-459, -265, -99, -17], "600 K": [-547, -350, -164, -36], "900 K": [-594, -397, -204, -58]}}, "conductivity_over_relaxation_time_1e18_per_ohm_m_s": {"300 K": [0.036, 0.36, 3.5, 26], "600 K": [0.035, 0.35, 3.4, 26], "900 K": [0.033, 0.33, 3.3, 25]}, "conductivity_over_relaxation_time_by_axis_1e18_per_ohm_m_s": {"best conducting": {"300 K": [0.044, 0.44, 4.3, 34], "600 K": [0.043, 0.43, 4.2, 34], "900 K": [0.041, 0.41, 4.0, 33]}, "second": {"300 K": [0.035, 0.34, 3.4, 27], "600 K": [0.033, 0.33, 3.3, 26], "900 K": [0.032, 0.32, 3.1, 25]}, "third": {"300 K": [0.03, 0.3, 2.9, 16], "600 K": [0.029, 0.29, 2.8, 17], "900 K": [0.027, 0.27, 2.6, 17]}}, "fermi_level_above_the_conduction_band_bottom_eV": {"300 K": [-0.07, -0.01, 0.09, 0.42], "600 K": [-0.2, -0.08, 0.07, 0.42], "900 K": [-0.35, -0.17, 0.03, 0.4]}, "conductivity_mass_in_electron_masses": {"300 K": [0.78, 0.78, 0.8, 1.1], "600 K": [0.8, 0.81, 0.82, 1.1], "900 K": [0.84, 0.85, 0.87, 1.1]}, "seebeck_mass_in_electron_masses": {"300 K": [0.77, 0.77, 0.78, 0.72], "600 K": [0.77, 0.77, 0.77, 0.73], "900 K": [0.76, 0.76, 0.76, 0.75]}, "highest_power_factor_over_relaxation_time_1e10_W_per_m_K2_s": {"300 K": 3.7, "600 K": 9.7, "900 K": 16}, "doping_at_that_power_factor_per_cm3": {"300 K": 6e+19, "600 K": 1e+20, "900 K": 2e+20}, "seebeck_coefficient_at_that_power_factor_microvolt_per_K": {"300 K": -130, "600 K": -142, "900 K": -153}, "gap_of_these_bands_eV": 6.45}, "structure": {"cell": {"a": 5.51, "b": 5.865, "c": 11.196, "alpha": 83.16, "beta": 82.23, "gamma": 76.93}, "sites": [["C", "2i", 0.1104, 0.8265, 0.6396], ["C", "2i", 0.2004, 0.6448, 0.7425], ["H", "1a", 0, 0, 0], ["H", "1e", 0.5, 0.5, 0], ["H", "2i", 0.0352, 0.3953, 0.8621], ["H", "2i", 0.0524, 0.0443, 0.3267], ["H", "2i", 0.0585, 0.7421, 0.5678], ["H", "2i", 0.0633, 0.5517, 0.2752], ["H", "2i", 0.1695, 0.3561, 0.1774], ["H", "2i", 0.2585, 0.9181, 0.6023], ["H", "2i", 0.338, 0.3536, 0.5138], ["H", "2i", 0.4543, 0.9288, 0.1956], ["P", "2i", 0.2852, 0.7785, 0.8684], ["P", "2i", 0.4631, 0.4199, 0.6812], ["O", "2i", 0.075, 0.9924, 0.8942], ["O", "2i", 0.2933, 0.5894, 0.9749], ["O", "2i", 0.3391, 0.2846, 0.6029], ["O", "2i", 0.3368, 0.4668, 0.3889], ["O", "2i", 0.4427, 0.7457, 0.2108], ["O", "2i", 0.4624, 0.1579, 0.1742], ["N", "2i", 0.0091, 0.4772, 0.2073]], "relaxed_in": "r²SCAN+rVV10", "starting_structure": "a measured one from the Crystallography Open Database"}, "ground_state": {"method": "r²SCAN+rVV10", "program": "dft", "energy_above_hull_meV_per_atom": 76, "magnetic_order": "none"}, "notes_on_the_results": {"notes": ["The bands have a gap of 6.45 eV, against a gap of 6.45 eV without spin–orbit coupling. Without spin–orbit coupling the ground state has a narrower gap, of 6.35 eV, but these bands' own was kept.", "Within 0.3 eV of their bottom, the conduction bands have minima at Γ (one valley).", "The sums count the calculated bands' states within 1.2 eV of the band edges, with BoltzTraP2's limit on the Fermi function's argument (fd._FD_XMAX) set to 60. For the second set, our script finds the mean squared velocity at each energy in bins of 0.005 meV, on up to eight randomly shifted k-meshes.", "BoltzTraP2 interpolated the bands from 1,106 k-points that symmetry leaves distinct, and misses further points near the edges by about 1 meV. The crystal's lattice planes lie up to 11.0 Å apart, so each k-point near a band edge was put on a line of 16 across the zone, at right angles to those planes. As a check, the sums were repeated with lines of half as many, and with a Fourier series that is smoother from one line to the next, each time with other random shifts. That changes the given tables of Seebeck coefficients and conductivities by 4% or less, with a coefficient's size taken as at least 86 μV/K and at most 500."]}, "run_times": {"this_property": ["r²SCAN single point, 2 runs (40 atoms): 8 s (32 k-points) and 16 s (140 k-points) on 16 vCPUs (AMD EPYC).", "r²SCAN single point with band energies, 2 runs (40 atoms, 32 k-points): 12 s (bands at 29 k-points) and 22 s (bands at 134 k-points) on 16 vCPUs (AMD EPYC).", "r²SCAN+SOC single point with band energies, 2 runs (40 atoms, 32 k-points): 49 s (bands at 71 k-points) and 80 s (bands at 144 k-points) on 16 vCPUs (AMD EPYC).", "r²SCAN+SOC single point with band energies, 4 runs (40 atoms, 32 k-points): from 2.0 min to 5.7 min (both of those: bands at 234 k-points) on 16 vCPUs (Intel Xeon), summing to 16 min.", "BoltzTraP2, band interpolation and Boltzmann transport, 3 runs (40 atoms, 14 bands): from 28 s (554 irreducible k-points) to 51 s (1,106 irreducible k-points) on 4 vCPUs (AMD EPYC), summing to 2.1 min.", "BoltzTraP2, band interpolation and search for valleys (40 atoms, 14 bands, 175 irreducible k-points): 2 s on 4 vCPUs (Intel Xeon).", "Together these used 5.2 vCPU-hours."]}}